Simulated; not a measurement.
{"formula": "LaPt4Au", "space_group": "F-43m", "property": "relaxed structure and formation energy", "method": {"name": "r²SCAN", "program": "our DFT code", "known_error": "On alloys and other crystals with few anions or none in our tests, it missed measured formation enthalpies by 0.05 eV per atom and volumes by 1.5% on average. Its competing phases and elements may have used any of our builds. Put on one zero, their energies agreed within 0.13 meV per atom in nine of ten, but about one magnetic run in fifty ended in another state."}, "notes": ["A learned potential took the relaxation's first steps, and DFT finished it. No distortion of lower symmetry was looked for, except any that an order of spins or orbitals brings, so the crystal may be unstable against one.", "The values with spin–orbit coupling rest on a further run, with no atom moved. All the others leave it out. In our tests on six compounds, our DFT code and VASP differed by 0.01 eV per atom on average in the coupling's effect on the formation energy.", "The hull is built from a list of measured and predicted phases of these elements, in the same method. Most of those were relaxed by a learned potential and then loosely by DFT, which in a few left the potential's cell as it was.", "In our tests the cohesive energies of 22 transition metals missed by 0.4 eV per atom on average, and a compound carries its elements' errors in proportion.", "The states at the Fermi level are averaged over about 0.1 eV.", "The formation energy is relative to double hcp La, fcc Pt and fcc Au.", "Our list of phases has no other structure of this formula, so none was compared."], "structure": {"cell": {"a": 7.634}, "sites": [["La", "4a", 0, 0, 0], ["Pt", "16e", 0.6243, 0.6243, 0.6243], ["Au", "4c", 0.25, 0.25, 0.25]], "relaxed_in": "r²SCAN", "before_relaxation": {"source": "a calculated one from the Alexandria database", "space_group": "F-43m", "cell": {"a": 7.681}, "sites": [["La", "4a", 0, 0, 0], ["Pt", "16e", 0.6244, 0.6244, 0.6244], ["Au", "4c", 0.25, 0.25, 0.25]]}}, "values": {"formation_energy_eV_per_atom": -0.782, "energy_above_hull_meV_per_atom": 7, "cohesive_energy_eV_per_atom": 5.8, "band_gap_eV": 0.0, "states_at_fermi_level_per_eV_per_atom": 0.52, "unenhanced_sommerfeld_coefficient_mJ_per_K2_per_mol_of_atoms": 1.22, "density_g_per_cm3": 16.66, "volume_Å3_per_atom": 18.54, "magnetic_order": "none", "formation_energy_with_spin_orbit_eV_per_atom": -0.749, "band_gap_with_spin_orbit_eV": 0.0, "states_at_fermi_level_with_spin_orbit_per_eV_per_atom": 0.6, "dimensions_of_bonding": 3, "is_polar": false, "nearest_neighbours_Å": {"Pt–Pt": 2.68, "Pt–Au": 3.16, "La–Pt": 3.17}, "neighbours": {"La": "12 Pt at 3.17 Å and 4 Au at 3.31 Å", "Pt": "6 Pt (3 at 2.68 and 3 at 2.71 Å), 3 Au at 3.16 Å and 3 La at 3.17 Å [icosahedron]", "Au": "12 Pt at 3.16 Å and 4 La at 3.31 Å"}, "lowest_mixture_of_other_formulas": [{"formula": "LaPt5", "space_group": "P6/mmm", "share_of_atoms": 0.667, "formation_energy_eV_per_atom": -0.83, "structure_is_from": "the Materials Project"}, {"formula": "LaPt2Au3", "space_group": "Imm2", "share_of_atoms": 0.333, "formation_energy_eV_per_atom": -0.707, "structure_is_by_analogy": true}], "energy_above_that_mixture_meV_per_atom": 7}, "notes_on_the_results": {"notes": ["The relaxed crystal is itself among the listed phases, one from Alexandria.", "No lower state came from starting with parallel spins."]}, "run_times": {"relaxation_and_ground_state": ["The learned potential PET-MAD, first guess at the structure, which DFT may not use (6 atoms): 11 s on 4 vCPUs (Intel Xeon).", "Our DFT code, r²SCAN single point, 5 runs (6 atoms): from 6 s (7×7×7 k-mesh, light settings) to 11 s (7×7×7 k-mesh, spin-polarised, light settings) on 4 vCPUs (AMD EPYC), summing to 40 s.", "Our DFT code, r²SCAN relaxation (6 atoms, 7×7×7 k-mesh, 4 steps): 9 s on 4 vCPUs (AMD EPYC).", "Our DFT code, r²SCAN single point with band energies (6 atoms, 432 k-points, bands at 72 k-points): 19 s on 4 vCPUs (AMD EPYC).", "Our DFT code, r²SCAN single point with density of states (6 atoms, 6×6×6 k-mesh, 12×12×12 k-mesh for the density of states): 17 s on 4 vCPUs (AMD EPYC).", "Our DFT code, r²SCAN+SOC single point with density of states (6 atoms, 6×6×6 k-mesh, 12×12×12 k-mesh for the density of states): 10 s on 16 vCPUs (AMD EPYC).", "Together these used 9.1 vCPU-minutes."]}}